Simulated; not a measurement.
{"formula": "C6H3Li2N3O7", "space_group": "P2_1", "property": "Bader charges", "method": {"name": "r²SCAN+rVV10, with Bader's analysis of the density", "program": "our DFT code", "known_error": "In our tests on over 100 crystals, our DFT code's and VASP's mean charges of an element differed by 0.01 e in the median, and by about 0.3 e at most, in perchlorates, where our DFT code's match a calculation with all the electrons."}, "notes": ["Sites are numbered by element in the order of the structure's list, and are given only where an element's atoms differ by 0.05 e or more.", "A Bader charge is not an oxidation state: in a salt it's usually smaller, and in an alloy it also counts how the atoms share the space.", "Our own script averages the atoms' charges, and gives any maximum of the density on a bond between two like atoms of a non-metal or metalloid to those atoms.", "The remaining notes are on the crystal's structure and ground state.", "The gap in r²SCAN+rVV10 is typically 20 to 30% too narrow, by our tests."], "caution": "The crystal's structure or ground state is in some doubt; see the notes after the results.", "structure": {"cell": {"a": 4.637, "b": 15.447, "c": 5.984, "beta": 96.22}, "sites": [["Li", "2a", 0.1692, 0, 0.3032], ["Li", "2a", 0.2663, 0.9301, 0.8617], ["C", "2a", -0.0008, 0.261, 0.0615], ["C", "2a", 0.1037, 0.1764, 0.1024], ["C", "2a", 0.0597, 0.3234, 0.8754], ["C", "2a", 0.1444, 0.6689, 0.5857], ["C", "2a", 0.2541, 0.7518, 0.6304], ["C", "2a", 0.2954, 0.1227, 0.9631], ["O", "2a", 0.0812, 0.8911, 0.1407], ["O", "2a", -0.0097, 0.4705, 0.4049], ["O", "2a", 0.3112, 0.0446, 1.0066], ["O", "2a", 0.2507, 0.3038, 0.744], ["O", "2a", 0.4282, 0.1602, 0.8147], ["O", "2a", 0.3659, 0.4154, 0.2729], ["O", "2a", 0.4146, 0.491, 0.5815], ["N", "2a", -0.0278, 0.6321, 0.7203], ["N", "2a", 0.1824, 0.7961, 0.8049], ["N", "2a", 0.2616, 0.4588, 0.4197], ["H", "2a", 0.2006, 0.6321, 0.4426], ["H", "2a", 0.3428, 0.2367, 0.7814], ["H", "2a", 0.4002, 0.7832, 0.5257]], "relaxed_in": "r²SCAN+rVV10", "starting_structure": "a measured one from the Crystallography Open Database"}, "values": {"mean_charges_e": {"Li": 0.91, "C": 0.97, "O": -0.99, "N": -0.55, "H": 0.3}, "charges_of_unlike_sites_e": {"C1": 0.56, "C2": 0.54, "C3": 1.77, "C4": 0.6, "C5": 0.59, "C6": 1.78, "O1": -1.29, "O2": -0.65, "O3": -1.29, "O4": -1.24, "O5": -1.25, "O6": -0.6, "O7": -0.58, "N1": -1.29, "N2": -1.29, "N3": 0.91, "H1": 0.13, "H2": 0.65, "H3": 0.13}, "mean_basin_volumes_Å3": {"Li": 3.1, "C": 7.6, "O": 16.1, "N": 11.6, "H": 4.1}}, "ground_state": {"method": "r²SCAN+rVV10", "program": "our DFT code", "energy_above_hull_meV_per_atom": 351, "magnetic_order": "none"}, "notes_on_the_results": {"notes": ["The remaining notes are on the crystal's structure and ground state.", "Its volume ends 5% smaller than in the measured structure from which it began."]}, "run_times": {"this_property": ["Our DFT code, r²SCAN+rVV10 single point with Bader charges (42 atoms, 96 k-points): 47 s on 16 vCPUs (AMD EPYC)."]}}